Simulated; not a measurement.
{"film": "amorphous InGaZnO₄ (cooled at 3 K/ps)", "defect": "one H in an oxygen vacancy", "method": "Plane-wave PAW DFT in VASP 6.6.1, with the potentials In_d, Ga_d_GW, Zn, O and H, at 450 eV, in a periodic amorphous cell of about 72 metal atoms, made self-consistent at the one k-point (¼, ¼, ¼). Each run begins with a rough one in PBEsol, which in a charged cell gives a BRMIX warning, as it starts from neutral atoms. Every run is a single point at a structure that r²SCAN relaxed in our DFT code, in a cell that a learned potential had quenched. A defect's structure is a minimum from a search about one site. It needn't be the lowest there, nor its charge the stable one. The cell has one defect for about 100 O, and a uniform background cancels any charge. Its O are matched to the perfect film's by the least movement, which also names any vacant site, and a distance from the defect is from the nearest of that site and its H. r²SCAN and LAK are meta-GGAs, and HSE06 is a screened hybrid. A quadrupole coupling, as NMR sees it, is C_Q = eQV_zz/h, where V_zz is the largest principal value in size of the electric field gradient at the nucleus, with the atoms at rest and no spin. η is that tensor's asymmetry, from 0 to 1, and near 1 the sign of C_Q means little. Q is 2.85783 for ²H, −25.58 for ¹⁷O, 772 for ¹¹⁵In, 107 for ⁷¹Ga and 122 for ⁶⁷Zn, in mb (Pyykkö, Mol. Phys. 116, 1328, 2018), the last good to 8%. The cores are frozen, so their polarisation is left out. The atoms described are any H, any hydroxyl's O, the nearest metal to any H on metal and, where electrons are trapped, the nearby metal or pair of metals whose spheres gain most s electrons in r²SCAN. Beside an H, those must also match the metals that hold the electrons in our DFT code. If that leaves no O or no metal, the most changed one is added, which is that within 4 Å whose 1s level the defect moves most, up or down. In, Ga and Zn count as bonded to O within 2.65, 2.35 and 2.5 Å, and to H within 2.45, 2.2 and 2.25, and H to O within 1.3.", "film's_making": "The film is modelled by 8 cubic, periodic and stoichiometric cells of 168 atoms, with no surface and no hydrogen of their own. A learned potential cooled each from a melt, at 3 K/ps from 1,900 to 700 K, at no pressure. r²SCAN relaxed the cells to zero pressure, though a cube keeps a shear stress of about 1 GPa, and aged them: it put a vacancy (neutral, and +2) or a proton at each O, or a hydride beside each metal atom, relaxed, undid that and relaxed again, and kept any form that was over 0.04 eV lower with no O–O or metal–metal bond. A wider search can still find lower ones. A sputtered or ALD film isn't made so, and its structure may differ.", "known_errors": "Against PySCF's r²SCAN with all electrons in 11 small molecules, the gradients at In, Ga and Zn were on average 10 to 12% too small with the usual potentials, and 2 to 4% with semicore ones, which free the next s and p shells. With either they were about 4% too small at O, and 3% too large at H. In four cells of amorphous InGaZnO₄, semicore potentials raised In's by 10%, Ga's by 9% and Zn's by 4%. No value here is corrected for that. In five defects' cells with the usual potentials, a cutoff of 600 eV or four k-points moved an element's in r²SCAN by under 1% on average. No larger cell was tried, and no second code has repeated a film.", "lab_check": "Against seven measured couplings of Zn, Ga and O in crystalline oxides and hydroxides, r²SCAN's median miss was 20%, which misses our bar of 15%, LAK's 20% and HSE06's 18%. r²SCAN's were 20 to 26% too small at three Ga, 43% at the one Zn, and up to 17% too large at three O. With semicore potentials, which we tried afterwards, its median miss was 18%. We found none at In or H, or in a film.", "series": "Quadrupole couplings: single H atoms in oxygen vacancies in amorphous InGaZnO₄ (cooled at 3 K/ps)", "cell": {"name": "cell 3, site 111", "atoms_with_no_defect": "In24 Ga24 Zn24 O96", "side_Å": 12.85, "film's_density_g/cm³": 5.88}, "charge": "−1", "hydrogen_is": "H on metal", "metals_about_the_vacant_site_in_the_perfect_film": "InGaZn2", "atoms_within_4_Å_of_the_defect_or_described_below,_by_their_numbers_in_this_cell,_xyz_in_Å": "the vacant site: 0.37 0.43 -0.41; H 167: 0.00 0.00 0.00; Zn 63: 1.58 -0.21 0.46; O 97: 2.00 1.20 -0.73; In 10: -1.10 -0.95 1.18; Zn 55: -0.02 -0.92 -1.74; Ga 26: 0.74 2.13 -1.81; O 135: -0.71 0.86 -2.37; O 76: -1.26 -1.98 -0.77; O 104: 1.97 -1.64 -0.92; O 109: -2.37 1.21 0.42; O 152: -0.20 0.29 2.69; Ga 35: -2.28 1.51 -1.46; O 123: 0.42 -2.41 2.00; O 162: -0.91 3.13 -1.42; O 83: 2.51 -0.61 2.01; Ga 33: 2.72 2.68 0.14; Zn 53: 0.35 2.09 2.55; O 75: 1.57 1.50 -3.44; Zn 48: 1.54 -3.08 0.46; O 80: 1.66 3.69 -1.00; Ga 44: 1.11 -0.97 3.26; O 106: 2.18 2.51 1.91; O 116: -2.98 -1.40 1.68; O 134: 0.49 -1.71 -3.43; In 4: 3.95 -0.54 -1.29; O 131: -0.88 3.42 1.70; O 151: -3.47 0.04 -1.76; In 23: 5.72 1.66 -0.95", "about_this_form": ["A wider search in r²SCAN has since found a lower form at this site and charge.", "Its H is bonded as at charge +1, and metals nearby trap the two further electrons. Except in Ga-rich films with no In, such forms nearly always lie over their site's form at +1 in HSE06, even with the Fermi level at the conduction edge."], "nuclei": [{"nucleus": "²H of atom 167", "is": "an H on metal", "neighbours_(and_how_many_O_each_metal_has)": "Zn at 1.66 Å (3 O), In at 1.87 Å (5 O), Zn at 1.97 Å (4 O); nearest O at 2.45 and 2.48 Å", "C_Q_MHz": {"r²SCAN": 0.039, "LAK": 0.04, "HSE06": 0.039}, "η": {"r²SCAN": 0.87, "LAK": 0.89, "HSE06": 0.89}}, {"nucleus": "¹⁷O of atom 135", "is": "the most changed O within 4 Å", "neighbours_(and_how_many_O_each_metal_has)": "Ga at 1.93 Å (5 O), Zn at 2.00 Å (4 O), Ga at 2.00 Å (5 O), In at 2.32 Å (6 O)", "from_the_defect_Å": 2.28, "in_the_perfect_film": "Ga at 1.89 Å (5 O), Ga at 2.04 Å (5 O), Zn at 2.10 Å (4 O), In at 2.23 Å (6 O)", "moved_from_there_Å": 0.51, "in_the_perfect_film_in_r²SCAN": {"C_Q_MHz": -2.88, "η": 0.75}, "C_Q_MHz": {"r²SCAN": 2.1, "LAK": 2.0, "HSE06": 2.16}, "η": {"r²SCAN": 0.37, "LAK": 0.39, "HSE06": 0.32}}, {"nucleus": "⁶⁷Zn of atom 63", "is": "the nearest metal to an H on metal", "neighbours": "O at 1.85, 1.90 and 2.02 Å; H at 1.66 Å; nearest metal Zn at 2.81 Å", "from_the_defect_Å": 1.62, "in_the_perfect_film": "O at 1.87, 1.92, 2.00 and 2.04 Å; nearest metal In at 2.84 Å", "moved_from_there_Å": 0.46, "in_the_perfect_film_in_r²SCAN": {"C_Q_MHz": -26.3, "η": 0.36}, "C_Q_MHz": {"r²SCAN": -27.3, "LAK": -27.4, "HSE06": -28.4}, "η": {"r²SCAN": 0.28, "LAK": 0.28, "HSE06": 0.29}}, {"nucleus": "¹¹⁵In of atom 4", "is": "a metal with a share of the trapped electrons", "neighbours": "O at 2.14, 2.18 and 2.29 Å; nearest metal In at 2.84 Å", "from_the_defect_Å": 3.81, "in_the_perfect_film": "O at 2.07, 2.07, 2.08, 2.15 and 2.21 Å; nearest metal Zn at 2.84 Å", "moved_from_there_Å": 0.52, "s_electrons_gained_in_r²SCAN": 0.19, "in_the_perfect_film_in_r²SCAN": {"C_Q_MHz": 218, "η": 0.38}, "C_Q_MHz": {"r²SCAN": -320, "LAK": -335, "HSE06": -340}, "η": {"r²SCAN": 0.73, "LAK": 0.69, "HSE06": 0.71}}, {"nucleus": "¹¹⁵In of atom 23", "is": "a metal with a share of the trapped electrons", "neighbours": "O at 2.13, 2.21, 2.24, 2.27 and 2.47 Å; nearest metal In at 2.84 Å", "from_the_defect_Å": 5.51, "in_the_perfect_film": "O at 2.10, 2.13, 2.18, 2.18, 2.42 and 2.51 Å; nearest metal Zn at 2.94 Å", "moved_from_there_Å": 0.22, "s_electrons_gained_in_r²SCAN": 0.06, "in_the_perfect_film_in_r²SCAN": {"C_Q_MHz": -258, "η": 0.55}, "C_Q_MHz": {"r²SCAN": 245, "LAK": 249, "HSE06": 259}, "η": {"r²SCAN": 0.9, "LAK": 0.96, "HSE06": 0.9}}], "other_atoms_within_4_Å": {"columns": "the atom (and its neighbours), its distance from the defect in Å, C_Q in MHz in the perfect film in r²SCAN, the same here in r²SCAN, LAK and HSE06, and η here in r²SCAN", "rows": ["O 97 (Ga2Zn, was In2GaZn) 1.83 5.19 2.98 2.83 3.15 0.90", "In 10 (5 O and 1 H, was 6 O) 1.87 276 -351 -348 -366 0.77", "Zn 55 (4 O and 1 H, was 4 O) 1.94 25.1 22.9 23.2 23.2 0.66", "Ga 26 (5 O) 2.23 -8.6 21.3 21.3 21.8 0.08", "O 76 (InGaZn) 2.48 -4.99 4.61 4.29 4.81 0.74", "O 104 (In2Zn3, was In2Zn2) 2.66 3.04 -1.55 -1.39 1.61 0.94", "O 109 (In2Ga2) 2.69 -4.02 -3.89 -3.75 -3.99 0.47", "O 152 (InGaZn) 2.71 4.28 4.35 4.03 4.48 0.69", "Ga 35 (5 O) 3.06 -14.8 -8.2 -8.3 -8.4 0.91", "O 123 (InGaZn2) 3.15 2.36 -1.70 -1.59 -1.74 0.86", "O 162 (In2Ga2) 3.16 -3.01 -2.78 -2.69 -2.88 0.87", "O 83 (InGaZn) 3.28 3.36 3.50 3.25 3.59 0.00", "Ga 33 (4 O) 3.30 -12.8 22.4 22.4 23.1 0.88", "Zn 53 (4 O) 3.31 27.1 25.1 25.5 25.7 0.91", "O 75 (InGa2Zn) 3.43 -2.53 2.53 -2.45 2.54 0.99", "Zn 48 (4 O) 3.48 25.7 24.0 24.5 24.1 0.15", "O 80 (InGa2) 3.56 3.67 2.36 -2.33 2.43 0.99", "Ga 44 (5 O) 3.58 -16.4 -16.3 -16.4 -16.9 0.81", "O 106 (InGa2Zn, was InGaZn) 3.60 -2.85 -2.13 -2.01 -2.22 0.47", "O 116 (In3Zn, was In3) 3.69 3.37 2.02 1.78 2.22 0.83", "O 134 (InGaZn2) 3.71 -3.47 -3.96 -3.79 -4.14 0.51", "O 131 (In2GaZn) 3.87 -2.22 -2.46 -2.36 -2.59 0.14", "O 151 (InGa2) 3.89 5.14 4.29 4.07 4.41 0.77"]}, "run_times": ["r²SCAN ground state, with core levels and field gradients, in VASP, 2 runs (168 atoms): 605 to 847 s each on 16 vCPUs (AMD EPYC).", "LAK ground state, with core levels and field gradients, in VASP (168 atoms): 869 s on 16 vCPUs (Intel Xeon).", "HSE06 ground state, with core levels and field gradients, in VASP (168 atoms): 3,312 s on 16 vCPUs (AMD EPYC)."]}